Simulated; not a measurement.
{"material": "amorphous Ge₃₀Sb₈Se₃₅Te₂₇", "family": "selector and phase-change alloys", "design": {"base": "Se", "second": "Ge", "second_percent": 30, "third": "Te", "third_percent": 27, "fourth": "Sb", "fourth_percent": 8}, "nominal_atomic_percent": {"Ge": 30.0, "Sb": 8.0, "Se": 35.0, "Te": 27.0}, "method": "One cell of this glass, which learned potentials quenched from the melt and DFT then relaxed. One cell's values scatter about the glass's. The melts were cooled under a load, which was chosen to bring six trial glasses near their measured densities. So fast a quench leaves more disorder than a real glass has, and the composition may really crystallise or unmix. VASP then calculated the cells in r²SCAN+rVV10 at one k-point, without spin. A cell counts as relaxed if no force is over 0.15 eV/Å. A learned potential proposes how the ions follow a strain or a field, and directions in which it slides are pinned. That can leave one cell's modulus a fifth too high. The moduli are Voigt's averages, an upper bound. Neighbours are counted within 0.4 Å of the sum of their covalent radii but not across four-membered rings, and their means are over the atoms. The mean bond length averages each kind of bond's median. The formation energy is from the elements' crystals and molecules, whose runs had their own cutoff and k-meshes, with no correction. The electrons' responses are plain r²SCAN's. The spectrum is of independent electrons on a finer mesh, with the empty bands raised by HSE06's shift. Tauc's line is fitted where α is 100,000 to 400,000 per cm. The index is at 1550 nm, from that spectrum alone. The index leaves out the defects' absorption, below the Tauc gap or under 0.25 eV in r²SCAN. A nearly gapless cell's index can be a fifth from the others'.", "check_against_measurements": {"summary": "Against measurements on chalcogenide films and glasses, this method's mean error, and its root-mean-square error in a change, were: density 3% low and 4% (32 cases, and 1 with no value); Young's modulus 14% low and 20% (32 cases); index 7% high and 11% (18 cases); dielectric constant κ 4% high and 24% (8 cases, and 2 with no value); Tauc gap 22% low and 29% (27 cases). Over amorphous materials of all sorts, they were 1% high and 2% for 50 bond lengths, and 1% high and 13% for 53 coordination numbers. Between like materials the Tauc gap did no better than predicting no change. There were too few cases to judge dielectric constant κ. No formation energy or thermal conductivity was compared.", "properties": {"density": {"bar": "met", "least_change_taken_as_resolved": "10%"}, "Young's modulus": {"bar": "missed, with an error in a change of 20%, against a bar of 13% and 44% for predicting no change", "least_change_taken_as_resolved": "22%"}, "refractive index": {"bar": "missed, with an error in a change of 11%, against a bar of 3.5% and 22% for predicting no change", "least_change_taken_as_resolved": "13%"}, "mean bond length": {"bar": "missed, with an error in a change of 2.7% among films, against a bar of 2% and 22% for predicting no change", "least_change_taken_as_resolved": "4%"}, "mean coordination number": {"bar": "missed, with an error in a change of 13% (15% among films), against a bar of 10% and 69% for predicting no change", "least_change_taken_as_resolved": "17%"}}, "failed": {"Tauc gap, between like materials": "an error in a change of 29%, against a bar of 9% and 24% for predicting no change"}}, "atoms_in_the_cell": {"Ge": 30, "Sb": 8, "Se": 35, "Te": 27}, "density_g_per_cm3": 4.913, "youngs_modulus_gpa": 18.523, "mean_coordination": 2.68, "mean_bond_length_angstrom": 2.534, "formation_energy_ev_per_atom": -0.077, "bulk_modulus_gpa": 15.961, "shear_modulus_gpa": 7.088, "failures": [], "structure_from_the_learned_potential": {"cubic_cell_side_angstrom": 14.689, "positions_angstrom": {"Ge": [[14.508, 8.763, 7.254], [7.001, 12.777, 1.526], [3.274, 13.054, 8.909], [10.695, 0.934, 13.933], [7.761, 2.691, 11.936], [11.265, 11.987, 9.553], [1.482, 5.35, 1.502], [8.303, 14.452, 9.885], [10.513, 11.809, 0.778], [14.223, 10.488, 2.339], [13.631, 6.921, 4.284], [14.045, 12.496, 8.011], [3.414, 5.117, 4.683], [6.558, 7.038, 6.695], [7.065, 11.716, 9.005], [1.428, 13.434, 1.644], [3.335, 5.746, 8.875], [5.313, 2.985, 13.771], [8.905, 9.195, 11.129], [13.775, 13.932, 0.579], [2.898, 3.36, 1.177], [1.759, 11.016, 13.537], [7.916, 8.918, 0.19], [3.276, 8.177, 6.535], [14.367, 1.409, 8.498], [2.883, 1.885, 8.492], [7.076, 3.656, 5.571], [12.743, 13.786, 2.772], [1.192, 9.143, 10.41], [11.901, 2.707, 1.888]], "Sb": [[10.044, 6.206, 5.271], [13.27, 6.171, 10.509], [6.32, 6.673, 1.412], [3.595, 13.307, 11.651], [13.895, 7.65, 14.55], [4.712, 0.631, 3.036], [6.469, 12.426, 4.931], [10.766, 2.749, 9.421]], "Se": [[0.097, 9.495, 12.719], [1.411, 0.849, 10.083], [5.006, 7.071, 4.856], [6.229, 4.52, 12.232], [1.829, 10.905, 1.233], [7.508, 5.025, 7.493], [8.247, 13.366, 7.759], [13.662, 12.254, 10.295], [4.522, 0.248, 8.07], [2.11, 5.92, 6.805], [12.43, 12.326, 14.092], [9.834, 1.524, 1.442], [2.973, 2.632, 13.582], [1.229, 13.208, 12.801], [8.603, 12.858, 14.458], [7.583, 14.237, 3.34], [7.428, 1.976, 9.679], [13.511, 8.641, 9.648], [6.933, 12.874, 11.086], [4.254, 3.618, 9.4], [12.813, 1.215, 3.79], [6.745, 1.122, 13.419], [0.331, 5.393, 14.12], [7.065, 9.283, 12.579], [4.988, 7.561, 8.533], [8.24, 9.668, 8.901], [7.772, 1.517, 6.267], [10.894, 12.295, 3.084], [1.615, 12.34, 7.312], [13.271, 2.784, 10.111], [0.02, 12.608, 3.7], [4.742, 3.176, 5.408], [12.99, 14.544, 7.363], [10.286, 9.46, 0.491], [13.142, 6.79, 6.598]], "Te": [[11.821, 6.903, 12.864], [10.195, 3.352, 12.48], [10.152, 1.308, 5.153], [8.897, 6.549, 11.032], [1.974, 1.632, 2.83], [6.796, 10.534, 2.8], [0.821, 8.72, 4.042], [8.364, 4.67, 3.547], [11.555, 3.241, 6.506], [4.051, 10.622, 12.438], [4.4, 7.068, 14.085], [10.698, 14.501, 10.732], [0.009, 4.643, 3.534], [13.394, 1.664, 14.388], [10.757, 5.916, 9.08], [4.736, 13.743, 0.627], [3.789, 13.191, 4.582], [8.35, 8.551, 5.584], [2.065, 6.589, 10.966], [8.679, 6.262, 0.061], [5.513, 3.731, 1.625], [11.408, 7.414, 3.058], [1.16, 2.464, 6.658], [10.938, 10.545, 11.808], [2.767, 7.602, 1.646], [4.787, 11.097, 7.986], [12.789, 10.744, 6.567]]}}, "structure_relaxed_by_dft": {"cubic_cell_side_angstrom": 14.681, "positions_angstrom": {"Ge": [[14.525, 8.84, 7.266], [7.043, 12.743, 1.481], [3.224, 13.098, 8.837], [10.561, 0.946, 14.002], [7.722, 2.683, 11.903], [11.227, 12.018, 9.462], [1.499, 5.135, 1.472], [8.241, 14.481, 9.851], [10.564, 11.802, 0.76], [14.324, 10.513, 2.261], [13.673, 6.889, 4.317], [14.02, 12.55, 7.982], [3.277, 5.314, 4.703], [6.504, 7.153, 6.696], [7.004, 11.71, 8.99], [1.488, 13.543, 1.506], [3.324, 5.794, 8.902], [5.313, 2.861, 13.832], [8.939, 9.174, 11.087], [13.753, 14.043, 0.541], [2.847, 3.077, 1.248], [1.832, 10.97, 13.53], [8.319, 8.565, 0.053], [3.184, 8.316, 6.658], [14.276, 1.455, 8.529], [2.831, 1.945, 8.482], [6.964, 3.693, 5.576], [12.752, 13.804, 2.745], [1.215, 9.185, 10.313], [11.768, 2.8, 2.02]], "Sb": [[10.008, 6.064, 5.377], [13.359, 6.132, 10.339], [6.581, 7.079, 1.469], [3.598, 13.353, 11.584], [14.008, 7.556, 14.466], [4.779, 0.507, 3.123], [6.618, 12.304, 4.926], [10.677, 2.749, 9.46]], "Se": [[0.166, 9.461, 12.68], [1.373, 0.834, 10.041], [4.905, 7.266, 4.906], [6.187, 4.474, 12.315], [1.977, 10.843, 1.209], [7.394, 5.089, 7.473], [8.228, 13.341, 7.75], [13.621, 12.285, 10.268], [4.452, 0.32, 7.962], [2.016, 6.021, 6.915], [12.478, 12.344, 14.082], [9.649, 1.723, 1.416], [2.989, 2.351, 13.628], [1.253, 13.149, 12.785], [8.634, 12.752, 14.387], [7.627, 14.184, 3.326], [7.36, 2.01, 9.634], [13.501, 8.666, 9.617], [6.852, 12.897, 11.058], [4.176, 3.656, 9.479], [12.703, 1.211, 3.826], [6.816, 1.054, 13.398], [0.29, 5.211, 14.105], [7.217, 9.252, 12.721], [4.962, 7.611, 8.619], [8.108, 9.616, 8.911], [7.658, 1.559, 6.305], [10.929, 12.272, 3.066], [1.568, 12.356, 7.231], [13.172, 2.733, 10.207], [0.127, 12.663, 3.584], [4.619, 3.316, 5.306], [12.929, 14.59, 7.337], [10.49, 9.412, 0.578], [13.124, 6.862, 6.633]], "Te": [[11.959, 6.799, 12.729], [10.18, 3.344, 12.403], [10.049, 1.374, 5.206], [8.885, 6.551, 10.966], [1.965, 1.398, 3.04], [6.908, 10.485, 2.756], [0.845, 8.723, 4.064], [8.338, 4.648, 3.589], [11.526, 3.364, 6.428], [4.091, 10.661, 12.33], [4.551, 7.163, 14.131], [10.642, 14.518, 10.702], [0.003, 4.583, 3.551], [13.22, 1.824, 14.466], [10.754, 5.932, 9.036], [4.812, 13.79, 0.588], [3.91, 12.997, 4.639], [8.322, 8.6, 5.589], [2.079, 6.646, 10.99], [8.858, 5.995, 0.179], [5.395, 3.591, 1.657], [11.398, 7.151, 3.114], [1.055, 2.629, 6.733], [10.938, 10.578, 11.732], [2.761, 7.428, 1.586], [4.745, 11.119, 7.927], [12.773, 10.8, 6.537]]}}, "run_times": ["melt and quench on a learned NEP in LAMMPS, and an anneal on PET-MAD-S 1.6, 6 runs (100 atoms): 1,046 to 1,083 s each on 4 vCPUs (AMD EPYC).", "r²SCAN+rVV10 relaxation in VASP, 6 runs (100 atoms): 507 to 1,237 s each on 16 vCPUs (AMD EPYC, Intel Xeon).", "r²SCAN response to a field in VASP, 4 runs (100 atoms): 1,063 to 3,052 s each on 16 vCPUs (AMD EPYC, Intel Xeon).", "r²SCAN+rVV10 force constants in VASP, 4 runs (100 atoms): 434 to 677 s each on 16 vCPUs (AMD EPYC, Intel Xeon).", "r²SCAN+rVV10 elastic constants in VASP, 6 runs (100 atoms): 702 to 1,998 s each on 16 vCPUs (AMD EPYC, Intel Xeon).", "HSE06 levels in VASP, 4 runs (100 atoms): 162 to 275 s each on 16 vCPUs (AMD EPYC, Intel Xeon).", "r²SCAN optical spectrum in VASP, 4 runs (100 atoms): 510 to 603 s each on 16 vCPUs (AMD EPYC, Intel Xeon)."]}